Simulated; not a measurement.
{"formula": "Pd5Al2", "space_group": "Pnma", "property": "electric field gradients and quadrupole couplings", "method": {"name": "r²SCAN", "program": "dft", "known_error": "In our tests on 74 crystals, 83 quadrupole couplings of various elements lay typically 10% from the measured ones, and within 25% four times in five, though small ones can be far off."}, "notes": ["The gradients are for atoms at rest. Vzz is the tensor's principal value of largest size. A coupling is the size of eQVzz/h, for the isotope's tabulated quadrupole moment Q (Stone, IAEA, INDC(NDS)-0833, 2021). A site's number counts its element's sites in the structure's order."], "caution": "Some of these results are doubtful; see the notes after them.", "values": {"sites": {"Pd1": {"Vzz_1e21_V_per_m2": null}, "Pd2": {"Vzz_1e21_V_per_m2": null}, "Pd3": {"Vzz_1e21_V_per_m2": null}, "Pd4": {"Vzz_1e21_V_per_m2": null}, "Pd5": {"Vzz_1e21_V_per_m2": null}, "Al1": {"Vzz_1e21_V_per_m2": 1.89, "asymmetry": 0.26, "Vzz_axis": "at 88° to its shortest bond (to Pd)", "isotope": "27Al", "quadrupole_coupling_size_MHz": 6.71, "highest_NQR_line_MHz": 1.99}, "Al2": {"Vzz_1e21_V_per_m2": 1.49, "asymmetry": 0.18, "Vzz_axis": "at 68° to its shortest bond (to Pd)", "isotope": "27Al", "quadrupole_coupling_size_MHz": 5.28, "highest_NQR_line_MHz": 1.57}}}, "structure": {"cell": {"a": 5.41, "b": 4.06, "c": 18.425}, "sites": [["Pd", "4c", 0.0361, 0.25, 0.0885], ["Pd", "4c", 0.0374, 0.25, 0.3821], ["Pd", "4c", 0.1423, 0.25, 0.2341], ["Pd", "4c", 0.1615, 0.25, 0.8204], ["Pd", "4c", 0.1692, 0.25, 0.53], ["Al", "4c", 0.1643, 0.25, 0.6758], ["Al", "4c", 0.1975, 0.25, 0.9567]], "relaxed_in": "r²SCAN", "starting_structure": "a guess, made by putting other elements into another crystal's structure, and relaxing or resizing it with learned potentials"}, "ground_state": {"method": "r²SCAN", "program": "dft", "energy_above_hull_meV_per_atom": 0, "magnetic_order": "none"}, "notes_on_the_results": {"notes": ["In 10²¹ V/m², Vzz comes out as −5.33 (asymmetry 0.07) at Pd1, +5.26 (asymmetry 0.89) at Pd2, −4.56 (asymmetry 0.77) at Pd3, −6.35 (asymmetry 0.38) at Pd4 and +3.18 (asymmetry 0.39) at Pd5. That isn't given as a value, since it's what is left of large parts that cancel, on which our codes have disagreed.", "By Löwdin's projections, Al1's p orbital along the axis of Vzz holds 0.65 electrons, and the two across it 0.70 each on average; Al2's p orbital along the axis of Vzz holds 0.66 electrons, and the two across it 0.73 each on average. These counts move charge from anions to cations, so they compare only between sites with like neighbours, and to about 0.03 electron. So small an imbalance says little about the gradient.", "Where the asymmetry is near 1, Vzz's sign and axis say little."]}, "run_times": {"this_property": ["r²SCAN single point with electric field gradients, 2 runs (28 atoms): 26 s (140 k-points) and 47 s (252 k-points) on 16 vCPUs.", "r²SCAN single point (28 atoms, 216 k-points): 56 s on 16 vCPUs (Intel Xeon).", "Together these used 34 vCPU-minutes."]}}